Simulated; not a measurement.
{"formula": "Mg2Ge", "space_group": "Fm-3m", "property": "the elastic constants, and the bulk, shear and Young's moduli", "method": {"name": "small strains, starting from the crystal as relaxed in LAK", "program": "VASP 6.6.1", "run_in": "LAK", "as_run": ["VASP strained the relaxed crystal, in LAK."], "in_general": "The cell is strained slightly along each independent direction, its atoms are relaxed, and the elastic constants are read from the stresses, in the ground state's own method and magnetic order. The moduli are Hill's means for a dense polycrystal at 0 K. They say how a perfect crystal gives at first, and nothing of when it yields or breaks. Our DFT code, VASP or ABINIT gives the forces and stresses, and our own scripts fit the constants to them. Outside our DFT code they also relax the atoms, and they correct VASP's stress for its cutoff."}, "notes": ["VASP strained the relaxed crystal, in LAK."], "values": {"bulk_modulus_in_GPa": 55, "shear_modulus_in_GPa": 51, "Young's_modulus_in_GPa": 116}, "structure": {"cell": {"a": 6.384}, "sites": [["Mg", "8c", 0.25, 0.25, 0.25], ["Ge", "4a", 0, 0, 0]], "relaxed_in": "LAK", "starting_structure": "a measured one from the Crystallography Open Database"}, "notes_on_the_results": {"notes": ["Elastic constants in GPa (atoms relaxed under strains of about 1%): C₁₁ = 122, C₁₂ = 21.0, C₄₄ = 50.9.", "A polycrystal, by Hill's mean: bulk modulus 54.7 GPa, shear modulus 50.8 GPa, Young's modulus 116 GPa, Poisson's ratio 0.15."]}, "run_times": {"this_calculation": ["The learned potential PET-OMat, finite-difference Hessian to precondition DFT's relaxation, 2 runs (3 atoms): 8 s each on 4 vCPUs (AMD EPYC).", "VASP, LAK relaxation in a fixed cell for the elastic constants, 2 runs (3 atoms, 9×9×9 k-mesh, 2 steps): 43 to 77 s each on 16 vCPUs (AMD EPYC).", "Together these used 33 vCPU-minutes."]}}